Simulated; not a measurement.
{"formula": "SrCuF4", "space_group": "Cmc2_1", "property": "effective masses", "method": {"name": "r²SCAN without spin–orbit coupling or phonons, as the bare bands' conductivity masses, averaged over each edge's carriers at 300 K", "program": "The DFT code and BoltzTraP2 26.3.1"}, "notes": ["A carrier's mass is the harmonic mean over directions.", "The distance to the next band is the least at one k-point, among the states within 0.1 eV of the edge.", "The moments are held in their order, which a real crystal may have lost at 300 K. Another order, even of nearly the same energy, can halve or double a heavy mass.", "Values are capped at 50 mₑ. A heavier mass is only rough, and the interpolation's noise can make it far too light.", "The remaining notes are on the crystal's structure and ground state.", "r²SCAN can choose the wrong magnetic order, or give one to a crystal that really has none."], "caution": "Some of these results are doubtful; see the notes after them.", "values": {"electron_mass_mₑ": 10, "electron_masses_by_direction_mₑ": {"along a": 3.9, "along c": 31, "along b": "over 50"}, "electron_density_of_states_mass_mₑ": 12, "effective_density_of_conduction_states_at_300_K_per_cm3": 1e+21, "distance_to_the_next_conduction_band_of_its_spin_eV": 0.0, "hole_mass_mₑ": 20, "hole_masses_by_direction_mₑ": {"along a": 7.6, "along c": "over 50", "along b": "over 50"}, "hole_density_of_states_mass_mₑ": 16, "effective_density_of_valence_states_at_300_K_per_cm3": 1.6e+21, "distance_to_the_next_valence_band_of_its_spin_eV": 0.0}, "structure": {"cell": {"a": 3.912, "b": 14.409, "c": 5.801}, "sites": [["Sr", "4a", 0, 0.1611, 0], ["Cu", "4a", 0, 0.4172, 0.0581], ["F", "4a", 0, 0.0812, 0.5852], ["F", "4a", 0, 0.3053, 0.2346], ["F", "4a", 0, 0.3242, 0.7627], ["F", "4a", 0, 0.4635, 0.4361]], "relaxed_in": "r²SCAN", "starting_structure": "a calculated one from the Open Quantum Materials Database"}, "ground_state": {"method": "r²SCAN", "program": "dft", "energy_above_hull_meV_per_atom": 42, "magnetic_order": "antiferromagnetic"}, "notes_on_the_results": {"notes": ["Electrons: 3.92 mₑ along a, 31.3 along c and 190 along b, with a harmonic mean of 10.3. Their density-of-states mass, with all bands and valleys, is 12.0 mₑ. At the edge's own wavevector, the next band of its spin lies 0.13 eV higher. Among the states within 0.1 eV of the edge, that vertical distance falls to zero.", "Holes: 7.56 mₑ along a, 60 along c and 280 along b, with a harmonic mean of 19.7. Their density-of-states mass, with all bands and valleys, is 16.2 mₑ. At the edge's own wavevector, the next band of its spin lies 0.05 eV lower. Among the states within 0.1 eV of the edge, that vertical distance falls to zero.", "The gap of these bands, 1.30 eV, is well under HSE06's, 4.66, but HSE06 can overstate the gaps of such compounds, so either may be the nearer.", "The magnetic cell is twice as large as the crystal's primitive cell. That folds the bands, so the next band can be the same one, brought from another wavevector.", "The remaining notes are on the crystal's structure and ground state.", "The crystal's relaxation moved far from the starting structure.", "The crystal lies 42 meV per atom above another structure of this formula, a measured one (COD 1534089) in space group I4/mcm.", "Without a U, the gap in r²SCAN of a compound with moments on an open d shell can be several times too narrow."], "on_the_method": {"known_error": "We have no test on magnets or on bands as narrow as its electrons' and holes', whose masses depend strongly on the functional, and whose real carriers often hop as small polarons."}}, "run_times": {"this_property": ["r²SCAN single point with band energies, 4 runs (24 atoms, 120 k-points, spin-polarised): from 61 s (bands at 55 k-points) to 3.0 min (bands at 320 k-points) on 16 vCPUs, summing to 8.6 min.", "BoltzTraP2, band interpolation and Boltzmann transport (24 atoms, 8 bands, 255 irreducible k-points): 4 s on 4 vCPUs (AMD EPYC).", "Together these used 2.3 vCPU-hours."]}}